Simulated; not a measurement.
{"formula": "Cs2NaHoCl6", "space_group": "Fm-3m", "property": "phonon spectrum", "method": {"name": "harmonic phonons by finite displacements in r²SCAN+rVV10", "program": "Our DFT code for the forces and phonopy 4.13 for the interpolation, with our own scripts for the force constants and sums", "known_error": "In our tests of r²SCAN on insulators without moments, the highest optical frequency at Γ, without any longitudinal shift, was typically 1.3% from the measured one (91 crystals) and the entropy at 298 K 1.2% (62), with nine in ten within about 6 and 4%, but one soft polar mode was 30% too low."}, "notes": ["The force constants are from frozen waves at 6 distinct wavevectors, on a superlattice that is at least 21 Å across.", "The LO–TO splitting is from Born charges and ε∞ found by perturbation theory in our DFT code with r²SCAN.", "The sums over the modes are given whether or not the crystal survives to each temperature, and leave out anharmonicity and thermal expansion.", "The sums also lack the part of the 4f electrons that are held in the core.", "An instability between the calculated wavevectors could be missed, as could a weak one to a uniform strain.", "The Debye temperature is that of a Debye spectrum with the same mean frequency, and can lie far from the usual one, which rests on the sound waves.", "The dispersion's lines are in the reciprocal axes of the conventional cell, and run from Γ up to the wave that doubles the primitive cell. A point with * is interpolated, which is least sure for the lowest branches, and can make a real mode imaginary. At ζ = 0 the longitudinal modes have their shift for that direction.", "Our tests of these vibrations against measurement had no crystal with a partly filled 4f shell in the core.", "The remaining notes are on the crystal's structure and ground state.", "Ho is calculated as trivalent, with its 4f electrons held in the core, so their moment and levels are left out. Its PAW file is pslibrary's, regenerated with an added f projector that was set by agreement with VASP.", "The gap in r²SCAN+rVV10 is usually too narrow, but the 4f levels that are left out, above all Pr's and Tb's, can really lie inside a wide gap, and make the real one narrower still."], "structure": {"cell": {"a": 10.611}, "sites": [["Cs", "8c", 0.25, 0.25, 0.25], ["Na", "4a", 0, 0, 0], ["Ho", "4b", 0.5, 0.5, 0.5], ["Cl", "24e", 0.2548, 0, 0]], "relaxed_in": "r²SCAN+rVV10", "starting_structure": "a calculated one from the Materials Project"}, "values": {"has_imaginary_modes": false, "highest_frequency_cm-1": 306, "optical_frequencies_at_gamma_cm-1": [28, 28, 28, 48, 48, 48, 56, 56, 56, 82, 82, 82, 105, 105, 105, 128, 128, 128, 186, 186, 186, 241, 241, 262, 262, 262, 299], "frequencies_at_zone_boundary_cm-1": {"X": [32, 42, 42, 43, 43, 44, 53, 53, 61, 61, 74, 74, 86, 87, 87, 106, 106, 113, 113, 118, 135, 186, 186, 191, 241, 262, 262, 263, 271, 293], "L": [38, 38, 43, 43, 47, 52, 53, 59, 59, 61, 61, 71, 75, 92, 92, 113, 113, 120, 120, 129, 134, 169, 169, 175, 246, 246, 260, 260, 292, 306]}, "dispersion_cm-1": {"(ζ, 0, 0)": {"ζ = 0": [0, 0, 0, 28, 28, 28, 48, 48, 48, 56, 56, 63, 82, 82, 82, 105, 105, 128, 128, 128, 135, 186, 186, 186, 241, 241, 262, 262, 296, 299], "ζ = 1/2": [26, 26, 30, 45, 46, 47, 47, 51, 51, 57, 57, 76, 84, 85, 85, 105, 105, 122, 122, 130, 132, 173, 186, 186, 241, 251, 262, 262, 285, 300], "ζ = 1": [32, 42, 42, 43, 43, 44, 53, 53, 61, 61, 74, 74, 86, 87, 87, 106, 106, 113, 113, 118, 135, 186, 186, 191, 241, 262, 262, 263, 271, 293]}, "(ζ, ζ, 0)": {"ζ = 0": [0, 0, 0, 28, 28, 28, 48, 48, 48, 56, 56, 63, 82, 82, 82, 105, 105, 128, 128, 128, 135, 186, 186, 186, 241, 241, 262, 262, 296, 299], "ζ = 1/2": [35, 37, 44, 44, 49, 50, 51, 54, 55, 58, 63, 73, 79, 86, 92, 106, 112, 120, 122, 128, 132, 169, 174, 187, 246, 247, 260, 262, 287, 303], "ζ = 1": [32, 42, 42, 43, 43, 44, 53, 53, 61, 61, 74, 74, 86, 87, 87, 106, 106, 113, 113, 118, 135, 186, 186, 191, 241, 262, 262, 263, 271, 293]}, "(ζ, ζ, ζ)": {"ζ = 0": [0, 0, 0, 28, 28, 28, 48, 48, 48, 56, 56, 63, 82, 82, 82, 105, 105, 128, 128, 128, 135, 186, 186, 186, 241, 241, 262, 262, 296, 299], "ζ = 1/4*": [26, 26, 40, 40, 42, 42, 48, 48, 48, 61, 61, 66, 78, 86, 86, 107, 107, 125, 125, 128, 135, 178, 178, 181, 244, 244, 260, 260, 293, 303], "ζ = 1/2": [38, 38, 43, 43, 47, 52, 53, 59, 59, 61, 61, 71, 75, 92, 92, 113, 113, 120, 120, 129, 134, 169, 169, 175, 246, 246, 260, 260, 292, 306]}}, "density_of_states": {"bin_width_cm-1": 20, "percent_of_modes": [0, 6, 24, 11, 8, 11, 9, 0, 5, 5, 0, 0, 8, 6, 4, 2]}, "mean_frequency_cm-1": 124, "mean_frequency_by_element_cm-1": {"Cs": 48, "Na": 180, "Ho": 115, "Cl": 141}, "debye_temperature_of_the_mean_frequency_K": 238, "widest_gap_cm-1": 50, "branch_groups": [{"branches": 15, "range_cm-1": [0, 92], "kinetic_energy_percent": {"Cl": 49, "Cs": 40, "Ho": 10}}, {"branches": 6, "range_cm-1": [105, 136], "kinetic_energy_percent": {"Cl": 86, "Ho": 11}}, {"branches": 3, "range_cm-1": [169, 191], "kinetic_energy_percent": {"Na": 81}}, {"branches": 4, "range_cm-1": [241, 263], "kinetic_energy_percent": {"Cl": 86}}, {"branches": 2, "range_cm-1": [271, 306], "kinetic_energy_percent": {"Cl": 89}}], "zero_point_energy_meV_per_atom": 23.0, "vibrational_free_energy_meV_per_atom": {"50 K": 21, "100 K": 14, "200 K": -15, "298 K": -56, "600 K": -223, "1000 K": -504}, "vibrational_entropy_J_per_K_mol_atoms": {"50 K": 9.1, "100 K": 20.0, "200 K": 34.6, "298 K": 44.0, "600 K": 61.0, "1000 K": 73.7}, "isochoric_heat_capacity_J_per_K_mol_atoms": {"50 K": 12.5, "100 K": 18.8, "200 K": 22.8, "298 K": 23.9, "600 K": 24.7, "1000 K": 24.8}, "isochoric_specific_heat_at_298_K_J_per_g_K": 0.359, "mean_on_site_force_constant_N_per_m": {"Cs": 19, "Na": 46, "Ho": 185, "Cl": 57}, "rms_displacement_along_one_axis_at_298_K_Å": {"Cs": 0.168, "Na": 0.127, "Ho": 0.107, "Cl": 0.179}, "rms_displacement_along_one_axis_at_0_K_Å": {"Cs": 0.053, "Na": 0.067, "Ho": 0.037, "Cl": 0.071}}, "ground_state": {"method": "r²SCAN+rVV10", "program": "our DFT code", "energy_above_hull_meV_per_atom": 0, "magnetic_order_without_4f_moments": "none"}, "notes_on_the_results": {"notes": ["The optical frequencies at Γ are without the shift of the longitudinal modes, which takes none above the highest.", "The zone's boundary is listed only where a wave doubles the cell. The softest mode there has 100% of its kinetic energy on Cl, and moves the atoms mostly across the wavevector. Cl moves furthest."]}, "run_times": {"this_property": ["Our DFT code, r²SCAN+rVV10 single point, 5 runs (10 atoms, 4×4×4 k-mesh): 10 to 23 s each on 4 vCPUs (AMD EPYC), summing to 1.7 min.", "Our DFT code, r²SCAN+rVV10 single point, 20 runs: from 13 s (20 atoms, 32 k-points) to 27 s (40 atoms, 16 k-points) on 16 vCPUs (AMD EPYC), summing to 6.6 min.", "Our DFT code, r²SCAN DFPT permittivity and Born charges with their ground state (10 atoms, 3×3×3 k-mesh, 4×4×4 k-mesh for the field's response in a reduced basis, 10×10×10 k-mesh for the sum of the electric susceptibility): 2.6 min on 4 vCPUs (AMD EPYC).", "phonopy, phonon spectrum and thermal properties from given force constants (10 atoms): 2 s on 4 vCPUs (Intel Xeon).", "phonopy, phonon density of states from given force constants (10 atoms): 2 s on 4 vCPUs (Intel Xeon).", "phonopy, phonon dispersion from given force constants (10 atoms): 2 s on 4 vCPUs (Intel Xeon).", "Together these used 2.1 vCPU-hours."]}}